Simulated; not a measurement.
{"material": "P-4m2 Si₃Ge(112) [diamond structure (110)] on Pnma GeSe(001)", "family": "junctions of semiconductors and insulators", "design": {"substrate": "GeSe", "film": "Si3Ge", "fit": 1}, "method": "One abrupt interface between two stoichiometric slabs in vacuum, at 0 K, with the film strained to the substrate. Indices are on the axes of each space group's standard setting. Each crystal was relaxed beforehand in r²SCAN+rVV10 in VASP. The learned potential PET-MAD ranked its faces and endings, and with D3 chose the arrangement, and but for magnetic metals and some other magnets set the film's thinning and inner displacements and each slab's far face, which DFT holds as they are. r²SCAN+rVV10 in our DFT code (PAW, 480 eV, dipole correction) relaxed up to 6 Å on each side of the interface, and the same atoms of each slab alone, for up to three pairs of endings. The values are those of the pair with the highest work of separation less the cost of its two cuts, which is the potential's less what the bare slabs gain in DFT. Band edges are those of the unstrained bulk crystals in HSE06, plus any spin–orbit shift from r²SCAN in VASP, lined up by the atoms' potentials in each slab's middle, and followed to the interface along any field there.", "check_against_measurements": {"summary": "The valence offsets were compared with published measurements on 103 pairs, whatever face was measured, and the conduction offsets on 40, many of them derived from measured gaps. They were 0.91 and 0.93 eV off (root mean square). Half of the valence offsets were within 0.38 eV, but 19 missed by over 1 eV, and the worst by 3.9 eV. Sorted afterwards, those with a face that is said to be made neutral by a partly filled plane, or with a warning of a field, did no better than predicting no change, and those with a gap of over 6 eV were about 1.2 eV off. The work and the dipole are unchecked. About a fifth of the library was added after this comparison: most of its magnets, ordered alloys and semimetals, every crystal of over 24 atoms, and those with Pr, Nd or a noble gas.", "properties": {"valence offset": {"bar": "missed, with a mean error in a change of 0.92 eV, against a bar of 0.35 and 1.76 for predicting no change", "least_change_taken_as_resolved": "0.95 eV"}, "conduction offset": {"bar": "missed, with a mean error in a change of 0.70 eV, against a bar of 0.35 and 1.42 for predicting no change", "least_change_taken_as_resolved": "0.95 eV"}}}, "warnings": ["Si₃Ge is a small ordered cell, which stands for a crystal whose mixed atoms are usually disordered. Its gap and band edges may differ from a random one's by a few tenths of an eV.", "Nothing tests how far the two crystals would react in time, or whether this interface could be grown. Other faces, endings or oxygen contents can give very different values."], "caution": "Some of these results are doubtful; see the notes after them.", "substrate": {"formula": "GeSe", "space_group": "Pnma", "lattice_lengths_A": [10.904, 3.785, 4.571], "face": "(001)", "cells_in_the_ending": 1, "outer_planes_before_relaxing": "Ge, Se₂ at 1.8 Å, Ge at 2.3 Å", "on_the_relaxed_bare_face": "each element's outermost atom lies at a depth of 0.0 Å for Ge and 1.2 Å for Se", "hse06_gap_eV": 1.33, "r2scan_rvv10_gap_without_spin_orbit_coupling_eV": 1.04, "spin_orbit_coupling_included": true, "bare_ionisation_energy_eV": 4.86, "bare_electron_affinity_eV": 3.53}, "film": {"formula": "Si3Ge", "space_group": "P-4m2", "lattice_lengths_A": [3.868, 3.868, 5.496], "face": "(112)", "cells_in_the_ending": 1, "outer_planes_before_relaxing": "Si₃Ge, Si₃Ge at 2.0 Å", "on_the_relaxed_bare_face": "each element's outermost atom lies at a depth of 0.0 Å for Ge and 0.2 Å for Si", "note": "The lattice lengths are the unstrained crystal's, and the bare levels the strained film's.", "hse06_gap_eV": 0.82, "r2scan_rvv10_gap_without_spin_orbit_coupling_eV": 0.47, "spin_orbit_coupling_included": true, "bare_ionisation_energy_eV": 5.23, "bare_electron_affinity_eV": 4.41}, "fit": "2 cells of Si₃Ge(112) on 2 of GeSe(001), with [11-1] along [010], in 82.6 Å² and 184 atoms; the film is strained by −0.3% and −2.4% in the plane and +0.7% along its normal", "values": {"valence_offset_eV": 0.33, "conduction_offset_eV": -0.18, "work_of_separation_J_per_m2": 1.26, "shortest_distance_across_A": 2.34, "interface_dipole_eV": 0.7, "alignment": "straddling (type I), with the lower conduction edge in Si₃Ge and the higher valence edge in Si₃Ge"}, "standard_errors": {}, "definitions": {"valence_offset_eV": "The film's valence edge less the substrate's.", "conduction_offset_eV": "The film's conduction edge less the substrate's.", "work_of_separation_J_per_m2": "The energy to part the interface into two relaxed slabs, with the film still strained.", "shortest_distance_across_A": "The shortest distance between an atom of the substrate and one of the film.", "interface_dipole_eV": "How far joining raises the film's levels against the substrate's, from where a common vacuum level puts them."}, "search": ["the learned potential PET-MAD, with D3's dispersion, relaxed 32 placings, and has a work of separation of 1.22 J/m² for this one", "GeSe ends, before relaxing and in one cell of its face, in Ge, Se₂ at 1.8 Å, Ge at 2.3 Å", "Si₃Ge ends, before relaxing and in one cell of its face, in Si₃Ge, Si₃Ge at 2.0 Å", "Si₃Ge's indices are on its ordered cell's axes, and its (112) is the (110) face of its parent diamond structure", "the far face of Si₃Ge, away from the interface, is capped with hydrogen, which the count of atoms includes"], "other_endings": [], "bonding": "shortest distance across 2.34 Å (Si–Se, the film's atom first); contacts within 1.17 times their covalent radii and 0.7 Å of both atoms' shortest: Si–Se 2.4 per nm² at 2.34–2.35 Å, Si–Ge 3.6 per nm² at 2.48–2.51 Å, Ge–Ge 1.2 per nm² at 2.55 Å", "structure": {"cell_A": [[7.571, 0.0, 0.0], [0.0, 10.904, 0.0], [0.0, 0.0, 60.48]], "symbols": "Ge Se Se Ge Ge Se Se Ge Ge Se Se Ge Ge Se Se Ge Ge Se Se Ge Ge Se Se Ge Ge Se Se Ge Ge Se Se Ge Ge Se Se Ge Ge Se Se Ge Ge Se Se Ge Ge Se Se Ge Ge Se Se Ge Ge Se Se Ge Ge Se Se Ge Ge Se Se Ge Ge Se Se Ge Ge Se Se Ge Ge Se Se Ge Ge Se Se Ge Si Ge Si Si Si Ge Si Si Si Ge Si Si Si Ge Si Si Si Ge Si Si Si Ge Si Si Si Ge Si Si Si Ge Si Si Si Ge Si Si Si Ge Si Si Si Ge Si Si Si Ge Si Si H H H H Si Ge Si Si Si Ge Si Si Si Ge Si Si Si Ge Si Si Si Ge Si Si Si Ge Si Si Si Ge Si Si Si Ge Si Si Si Ge Si Si Si Ge Si Si Si Ge Si Si Si Ge Si Si H H H H", "substrate_atoms": 80, "positions_from_the_learned_potential_A": [[2.84, 0.51, 6.68], [0.95, 1.53, 8.04], [2.84, 9.2, 7.96], [0.94, 4.1, 8.5], [0.94, 9.58, 9.64], [2.84, 3.81, 10.17], [0.95, 7.09, 10.25], [2.84, 1.29, 10.82], [2.84, 6.82, 11.95], [0.95, 1.61, 12.51], [2.84, 9.29, 12.61], [0.95, 4.11, 13.09], [0.95, 9.56, 14.31], [2.84, 3.84, 14.79], [0.95, 7.06, 14.9], [2.84, 1.34, 15.38], [2.84, 6.8, 16.6], [0.95, 1.61, 17.08], [2.84, 9.29, 17.18], [0.95, 4.11, 17.66], [0.95, 9.56, 18.88], [2.84, 3.84, 19.36], [0.95, 7.06, 19.47], [2.84, 1.34, 19.95], [2.84, 6.8, 21.17], [0.95, 1.61, 21.65], [2.84, 9.29, 21.75], [0.95, 4.11, 22.23], [0.95, 9.56, 23.46], [2.84, 3.84, 23.94], [0.95, 7.1, 24.08], [2.84, 1.31, 24.38], [2.85, 6.49, 25.67], [0.95, 1.11, 26.05], [2.83, 8.96, 27.08], [0.95, 2.41, 28.24], [0.95, 8.27, 28.54], [2.83, 0.85, 29.17], [0.96, 5.9, 28.06], [2.82, 4.92, 29.64], [6.62, 0.51, 6.68], [4.73, 1.53, 8.04], [6.62, 9.2, 7.96], [4.73, 4.1, 8.5], [4.73, 9.58, 9.64], [6.62, 3.81, 10.17], [4.73, 7.09, 10.25], [6.62, 1.29, 10.82], [6.63, 6.82, 11.95], [4.73, 1.61, 12.51], [6.62, 9.29, 12.61], [4.73, 4.11, 13.09], [4.73, 9.56, 14.31], [6.62, 3.84, 14.79], [4.73, 7.06, 14.9], [6.62, 1.34, 15.38], [6.62, 6.8, 16.6], [4.73, 1.61, 17.08], [6.62, 9.29, 17.18], [4.73, 4.11, 17.66], [4.73, 9.56, 18.88], [6.62, 3.84, 19.36], [4.73, 7.06, 19.47], [6.62, 1.34, 19.95], [6.62, 6.8, 21.17], [4.73, 1.61, 21.65], [6.62, 9.29, 21.75], [4.73, 4.11, 22.23], [4.73, 9.56, 23.46], [6.62, 3.84, 23.94], [4.74, 7.1, 24.08], [6.62, 1.31, 24.38], [6.63, 6.5, 25.68], [4.73, 1.1, 26.04], [6.63, 8.96, 27.1], [4.72, 2.4, 28.23], [4.72, 8.26, 28.5], [6.63, 0.87, 29.17], [4.73, 5.88, 28.08], [6.67, 4.96, 29.61], [0.88, 9.89, 52.6], [2.82, 0.32, 52.58], [6.57, 0.33, 52.56], [4.72, 9.83, 52.56], [6.56, 1.69, 50.66], [0.91, 8.52, 50.65], [4.68, 8.51, 50.63], [2.82, 1.66, 50.62], [4.66, 9.86, 48.71], [6.59, 0.32, 48.7], [2.79, 0.34, 48.69], [0.93, 9.84, 48.67], [2.76, 1.68, 46.76], [4.69, 8.5, 46.76], [0.89, 8.51, 46.74], [6.6, 1.66, 46.73], [0.88, 9.86, 44.81], [2.81, 0.32, 44.8], [6.58, 0.33, 44.79], [4.72, 9.83, 44.78], [6.56, 1.68, 42.86], [0.92, 8.5, 42.85], [4.69, 8.51, 42.84], [2.83, 1.66, 42.83], [4.68, 9.86, 40.91], [6.61, 0.32, 40.9], [2.81, 0.33, 40.88], [0.95, 9.83, 40.88], [2.8, 1.68, 38.96], [4.73, 8.5, 38.95], [0.92, 8.51, 38.93], [6.64, 1.66, 38.92], [0.91, 9.86, 37.0], [2.84, 0.32, 37.0], [6.61, 0.33, 36.98], [4.75, 9.83, 36.97], [6.6, 1.61, 35.02], [0.94, 8.58, 34.98], [4.72, 8.57, 34.98], [2.86, 1.61, 34.99], [4.7, 9.84, 32.94], [6.62, 0.34, 32.96], [2.83, 0.33, 32.98], [0.96, 9.83, 32.88], [2.81, 1.93, 31.25], [4.72, 8.26, 31.05], [0.96, 8.25, 31.05], [6.64, 1.99, 31.22], [0.88, 8.99, 53.79], [2.85, 1.25, 53.8], [6.53, 1.2, 53.78], [4.73, 8.95, 53.76], [0.88, 4.44, 52.6], [2.82, 5.77, 52.58], [6.57, 5.78, 52.56], [4.72, 4.38, 52.56], [6.56, 7.14, 50.66], [0.91, 3.06, 50.65], [4.68, 3.06, 50.63], [2.82, 7.12, 50.62], [4.66, 4.41, 48.71], [6.59, 5.78, 48.7], [2.79, 5.79, 48.69], [0.93, 4.39, 48.67], [2.76, 7.14, 46.76], [4.69, 3.05, 46.76], [0.89, 3.06, 46.74], [6.6, 7.11, 46.73], [0.88, 4.41, 44.81], [2.81, 5.78, 44.8], [6.58, 5.79, 44.79], [4.72, 4.38, 44.78], [6.56, 7.14, 42.86], [0.92, 3.05, 42.85], [4.69, 3.06, 42.84], [2.83, 7.11, 42.83], [4.68, 4.41, 40.91], [6.61, 5.78, 40.9], [2.81, 5.79, 40.88], [0.95, 4.38, 40.88], [2.8, 7.14, 38.96], [4.73, 3.05, 38.95], [0.92, 3.06, 38.93], [6.64, 7.11, 38.92], [0.91, 4.41, 37.0], [2.84, 5.78, 37.0], [6.61, 5.79, 36.98], [4.75, 4.38, 36.97], [6.59, 7.2, 35.11], [0.94, 3.0, 35.07], [4.73, 2.99, 35.08], [2.85, 7.2, 35.08], [4.7, 4.42, 33.25], [6.62, 5.78, 33.26], [2.84, 5.79, 33.26], [0.97, 4.42, 33.19], [2.81, 6.85, 31.2], [4.71, 3.38, 31.15], [0.96, 3.36, 31.13], [6.65, 6.89, 31.17], [0.88, 3.54, 53.79], [2.85, 6.7, 53.8], [6.53, 6.65, 53.78], [4.73, 3.5, 53.76]], "relaxed_positions_A": [[2.84, 0.51, 6.68], [0.95, 1.53, 8.04], [2.84, 9.2, 7.96], [0.94, 4.1, 8.5], [0.94, 9.58, 9.64], [2.84, 3.81, 10.17], [0.95, 7.09, 10.25], [2.84, 1.29, 10.82], [2.84, 6.82, 11.95], [0.95, 1.61, 12.51], [2.84, 9.29, 12.61], [0.95, 4.11, 13.09], [0.95, 9.56, 14.31], [2.84, 3.84, 14.79], [0.95, 7.06, 14.9], [2.84, 1.34, 15.38], [2.84, 6.8, 16.6], [0.95, 1.61, 17.08], [2.84, 9.29, 17.18], [0.95, 4.11, 17.66], [0.95, 9.56, 18.88], [2.84, 3.84, 19.36], [0.95, 7.06, 19.47], [2.84, 1.34, 19.95], [2.84, 6.8, 21.17], [0.95, 1.61, 21.65], [2.84, 9.29, 21.75], [0.95, 4.11, 22.23], [0.95, 9.56, 23.46], [2.84, 3.84, 23.94], [0.95, 7.13, 24.09], [2.84, 1.31, 24.36], [2.84, 6.56, 25.73], [0.95, 1.13, 26.04], [2.83, 8.97, 27.08], [0.95, 2.44, 28.25], [0.95, 8.25, 28.54], [2.84, 0.86, 29.15], [0.95, 5.92, 28.03], [2.8, 4.84, 29.59], [6.62, 0.51, 6.68], [4.73, 1.53, 8.04], [6.62, 9.2, 7.96], [4.73, 4.1, 8.5], [4.73, 9.58, 9.64], [6.62, 3.81, 10.17], [4.73, 7.09, 10.25], [6.62, 1.29, 10.82], [6.63, 6.82, 11.95], [4.73, 1.61, 12.51], [6.62, 9.29, 12.61], [4.73, 4.11, 13.09], [4.73, 9.56, 14.31], [6.62, 3.84, 14.79], [4.73, 7.06, 14.9], [6.62, 1.34, 15.38], [6.62, 6.8, 16.6], [4.73, 1.61, 17.08], [6.62, 9.29, 17.18], [4.73, 4.11, 17.66], [4.73, 9.56, 18.88], [6.62, 3.84, 19.36], [4.73, 7.06, 19.47], [6.62, 1.34, 19.95], [6.62, 6.8, 21.17], [4.73, 1.61, 21.65], [6.62, 9.29, 21.75], [4.73, 4.11, 22.23], [4.73, 9.56, 23.46], [6.62, 3.84, 23.94], [4.73, 7.13, 24.1], [6.63, 1.31, 24.37], [6.62, 6.57, 25.75], [4.73, 1.11, 26.03], [6.64, 8.98, 27.09], [4.72, 2.44, 28.22], [4.73, 8.26, 28.52], [6.62, 0.88, 29.14], [4.73, 5.92, 28.03], [6.64, 4.89, 29.56], [0.89, 9.87, 52.59], [2.82, 0.3, 52.57], [6.57, 0.31, 52.55], [4.72, 9.81, 52.55], [6.57, 1.66, 50.65], [0.92, 8.5, 50.64], [4.69, 8.49, 50.62], [2.83, 1.64, 50.61], [4.67, 9.84, 48.7], [6.59, 0.3, 48.69], [2.8, 0.32, 48.68], [0.94, 9.82, 48.66], [2.77, 1.66, 46.75], [4.7, 8.48, 46.74], [0.9, 8.49, 46.73], [6.61, 1.64, 46.72], [0.88, 9.84, 44.8], [2.81, 0.3, 44.79], [6.58, 0.31, 44.78], [4.72, 9.81, 44.77], [6.57, 1.66, 42.85], [0.93, 8.48, 42.84], [4.7, 8.49, 42.83], [2.84, 1.64, 42.82], [4.69, 9.84, 40.9], [6.62, 0.3, 40.89], [2.82, 0.31, 40.87], [0.96, 9.81, 40.87], [2.8, 1.66, 38.95], [4.73, 8.48, 38.94], [0.93, 8.49, 38.92], [6.64, 1.64, 38.91], [0.92, 9.84, 36.99], [2.85, 0.3, 36.99], [6.62, 0.31, 36.97], [4.76, 9.81, 36.96], [6.6, 1.59, 35.01], [0.94, 8.55, 34.97], [4.73, 8.54, 34.97], [2.85, 1.59, 34.99], [4.71, 9.82, 32.92], [6.63, 0.32, 32.95], [2.83, 0.31, 32.97], [0.97, 9.81, 32.87], [2.82, 1.91, 31.25], [4.72, 8.21, 31.06], [0.96, 8.21, 31.05], [6.64, 1.97, 31.22], [0.89, 8.97, 53.78], [2.86, 1.23, 53.79], [6.54, 1.18, 53.77], [4.73, 8.93, 53.75], [0.89, 4.42, 52.59], [2.82, 5.75, 52.57], [6.57, 5.76, 52.55], [4.72, 4.36, 52.55], [6.57, 7.12, 50.65], [0.92, 3.04, 50.64], [4.69, 3.04, 50.62], [2.83, 7.1, 50.61], [4.67, 4.39, 48.7], [6.59, 5.76, 48.69], [2.8, 5.77, 48.68], [0.94, 4.37, 48.66], [2.77, 7.12, 46.75], [4.7, 3.03, 46.74], [0.9, 3.04, 46.73], [6.61, 7.09, 46.72], [0.88, 4.39, 44.8], [2.81, 5.76, 44.79], [6.58, 5.77, 44.78], [4.72, 4.36, 44.77], [6.57, 7.12, 42.85], [0.93, 3.03, 42.84], [4.7, 3.04, 42.83], [2.84, 7.09, 42.82], [4.69, 4.39, 40.9], [6.62, 5.76, 40.89], [2.82, 5.77, 40.87], [0.96, 4.36, 40.87], [2.8, 7.12, 38.95], [4.73, 3.03, 38.94], [0.93, 3.04, 38.92], [6.64, 7.09, 38.91], [0.92, 4.39, 36.99], [2.85, 5.76, 36.99], [6.62, 5.77, 36.97], [4.76, 4.36, 36.96], [6.6, 7.17, 35.09], [0.94, 2.98, 35.07], [4.73, 2.98, 35.06], [2.86, 7.17, 35.06], [4.71, 4.39, 33.23], [6.62, 5.75, 33.23], [2.84, 5.76, 33.24], [0.97, 4.39, 33.18], [2.81, 6.78, 31.14], [4.71, 3.36, 31.11], [0.97, 3.34, 31.1], [6.65, 6.82, 31.12], [0.89, 3.52, 53.78], [2.86, 6.68, 53.79], [6.54, 6.63, 53.77], [4.73, 3.48, 53.75]], "largest_force_eV_per_A": 0.05}, "notes_on_the_results": {"warnings": ["Alone, the slab of Si₃Ge has states deep in its gap, as a face that isn't fully reconstructed does. Its bare levels, the dipole and the work may therefore be far from a real surface's, and so may the line-up where the crystals hardly bond.", "The joined cell has rearranged, moving an atom of Se in GeSe by 3.0 Å, and another search could end elsewhere.", "The calculated cell of GeSe differs in shape from its measured one by over 5%, so the fit and the strains may not be the real crystal's."]}, "run_times": ["structure search with the learned potential PET-MAD and D3 (184 atoms): 415 s on 16 vCPUs (AMD EPYC).", "r²SCAN+rVV10 potentials and edges of a bulk crystal in our DFT code, 2 runs (4 to 8 atoms): 4 to 7 s each on 16 vCPUs (AMD EPYC).", "HSE06 band edges of a bulk crystal in our DFT code, 2 runs (4 to 8 atoms): 7 to 10 s each on 16 vCPUs (AMD EPYC).", "r²SCAN+rVV10 relaxation of a slab in our DFT code, 3 runs (80 to 184 atoms): 54 to 548 s each on 16 vCPUs (AMD EPYC).", "r²SCAN+rVV10 single point of a slab in our DFT code, 3 runs (80 to 184 atoms): 62 to 337 s each on 16 vCPUs (AMD EPYC)."]}